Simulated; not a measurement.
{"formula": "SrCaCoF7", "space_group": "Pnma", "property": "altermagnetism and spin splitting", "method": {"name": "r²SCAN+U (U = 2.3 eV on Co)", "program": "dft", "known_error": "Its classing of a given order agreed with a second analysis for all 137 antiferromagnets in our tests, so it is as sure as the calculated order and structure."}, "notes": ["In the calculated order, spins are opposed in all of the Co–Co pairs at 4.75 Å and in none at 5.52 Å. The real crystal's pattern can be another.", "The remaining notes are on the crystal's structure and ground state.", "In our tests on five chlorides and bromides, the gap in r²SCAN with a U was up to 1.5 eV too narrow. We have tested no fluoride, whose gap may be several eV too narrow.", "r²SCAN+U can choose the wrong magnetic order, or give one to a crystal that really has none."], "caution": "Some of these results are doubtful; see the notes after them.", "structure": {"cell": {"a": 7.923, "b": 7.282, "c": 9.875}, "sites": [["Sr", "4c", 0.1931, 0.25, 0.1099], ["Ca", "4c", 0.3789, 0.25, 0.7552], ["Co", "4c", 0.1795, 0.25, 0.4448], ["F", "4c", 0.1242, 0.25, 0.8625], ["F", "4c", 0.384, 0.25, 0.3566], ["F", "4c", 0.4638, 0.25, 0.9796], ["F", "8d", 0.1082, 0.0627, 0.3147], ["F", "8d", 0.2401, 0.5758, 0.0791]], "relaxed_in": "r²SCAN+U (U = 2.3 eV on Co)", "starting_structure": "a guess, made by putting other elements into another crystal's structure, and relaxing or resizing it with learned potentials"}, "values": {"is_altermagnet": false, "largest_spin_moment_within_a_sphere_μB": 3.12, "best_other_order_less_best_altermagnet_meV_per_magnetic_atom": -0.1}, "ground_state": {"method": "r²SCAN+U", "program": "dft", "energy_above_hull_meV_per_atom": 5, "magnetic_order": "antiferromagnetic"}, "notes_on_the_results": {"notes": ["It isn't an altermagnet, since an inversion takes one spin's atoms to the other's, which makes the two spins' bands the same at every k-point. Of the orders that were searched, the best altermagnet lies within 0.5 meV per Co of it, which is too close to rank. That compares the best order of each sort on the structure and k-points of the search's rougher runs, and so leaves out what each gains by relaxing."]}}